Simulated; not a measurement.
{"step": "NH* → H* + N*", "face": "HfN(100)", "about": "Part of a network of reactions for the thermal atomic layer deposition of HfN on itself. The slab was cut from the crystal at rev-vdW-DF2's lattice (a = 4.529 Å), and is 6.9 Å thick, with its lowest 50% of atoms held and Hf and N outermost. In rev-vdW-DF2 it had the lowest surface energy of 6 endings with the film's own formula, of 6 low-index faces that aren't polar, each in its smallest cell. In rev-vdW-DF2's tests of this slab with Cl, CO and an adatom, a finer k-mesh than the energies' moved an energy of adsorption by up to 0.02 eV (1.1%), a wider cell (where the site was the same) by 0.01 eV (0.6%), and more held layers by 0.07 eV (3.0%), where the percentages are of those energies' mean size. Its low work function can bring the program's warning of density in the vacuum, but 7.5 Å more vacuum moved the energies of NH₃, NH₂ and Br by at most 0.001 eV (0.1% of their binding). Vibrations are taken on a rigid slab, so by the reduced mass the stretch of a bond to one of its N, other than H's, can be a quarter or more too low.", "method": "Plane-wave PAW DFT in our DFT code. rev-vdW-DF2 made the structures and vibrations, from starts that learned potentials proposed, and r²SCAN+rVV10, optB88-vdW and RPBE are single points on those structures. optB88-vdW is close kin to rev-vdW-DF2, so their agreement shows little, and RPBE has no dispersion, so it binds large fragments too weakly. A star marks what is adsorbed. Each fragment is alone in its cell on a clean face, where a film that grows is crowded and rough. Energies are electronic, with no zero-point energy unless they say so. The slab is Hf40N40, with its lowest 40 atoms held, in a cell of 1.03 nm² by 22.5 Å, with a dipole correction. Its k-mesh is 2×2 shifted for structures and 3×3 for energies, which are extrapolated from a Gaussian smearing of 0.2 eV. Each energy had a search for lower electronic states. rev-vdW-DF2's also tested for a magnet, and the other methods have spin only where it found one. Wavenumbers are with the slab held still, so by the reduced mass the stretch of a bond to one of its atoms is too low, by up to about half where that atom is much the lighter. Reactants and products are each at their lowest found, and apart, from runs that aren't among those timed here. Atoms count as bonded within 1.22 times the sum of their covalent radii plus 0.1 Å, and hollows of different stacking aren't told apart.", "search": "The learned potential PET-MAD began 18 scans and 40 guesses with the bonds half made, and refined the lowest, which it also tried at 24 other places. Another learned potential climbed from 32 copies of the lowest tops. DFT tried 1 of the lowest paths, and a lower one may exist. Moves between sites and conformers are taken to be faster than the step. One calculator jumped between all these structures, which is the likely cause of any warning on its trajectory's energy.", "known_errors": ["Against 15 barriers of small molecules on Ru, Rh, Ir and NiAl, derived from measurements (three are those of functionals that match molecular beams, one of them RPBE), the mean absolute error was 0.41 eV (46% of the mean size) in rev-vdW-DF2, 0.50 (55%) in r²SCAN+rVV10, 0.35 (39%) in optB88-vdW and 0.16 (18%) in RPBE. On average rev-vdW-DF2 put the 7 from the gas 0.56 eV (77%) too low, the 5 splittings on the surface 0.29 eV (31%) too low and the 3 recombinations 0.28 eV (22%) too high. In rev-vdW-DF2, 29 differences between them of over 0.2 eV (0.87 on average) were 58% off, and 86% had the right sign. So rev-vdW-DF2 missed our pass mark (0.2 eV and 25%, with differences under 50% off and 85% right in sign). RPBE met it. Trends between faces are barely tested. No measured case had a halogen, a precursor or a large ligand, or was on Mo or a silicide.", "A random 162 steps were searched again on PET-MAD alone, about three times as hard and from another seed. In rev-vdW-DF2 its top was over 0.1 eV lower (about 14% of a typical barrier) in 24, and that much higher in 11. Only 10 of the lower ones were converged saddles that lead to the products, and those were at most 0.5 eV lower.", "As a test of the program alone, VASP made r²SCAN+rVV10 single points on the same structures for 1099 steps of smaller fragments without spin. Its barriers differed from our DFT code's by a mean 0.004 eV (0.6% of their mean size), and by at most 0.03."], "outcome": "The top is a saddle that was converged on DFT's forces, with a negative curvature along its mode. DFT relaxations from its two sides gave the structures before and after it. Those could stop at 0.05 eV/Å, so either may be a shelf and no true minimum.", "top_above_the_reactants_eV": {"rev-vdW-DF2": 2.07, "r²SCAN+rVV10": 2.12, "optB88-vdW": 2.08, "RPBE": 2.3, "range": "0.23 eV, 11% of their mean size (0.05 eV without RPBE)"}, "reaction_energy_eV": {"rev-vdW-DF2": 0.97, "r²SCAN+rVV10": 0.78, "optB88-vdW": 0.86, "RPBE": 1.05, "range": "0.27 eV, 30% of their mean size (0.19 eV without RPBE)", "signs": "agree"}, "rates": {"about": "By transition-state theory, at kT/h over the highest in free energy of the top and the two sides, with no tunnelling, diffusion or count of equivalent paths. Where two fragments meet, a constant is per site, and is to be multiplied by both coverages. The adsorbate's atoms vibrate harmonically on a rigid slab, with imaginary modes and those under 50 cm⁻¹ raised to that, which understates the entropy of what is loosely bound.", "°C": [200, 300, 400], "forward": {"rev-vdW-DF2_zero_point_change_to_the_top_eV": -0.14, "rev-vdW-DF2_prefactor_over_the_top_at_300_°C_per_s": "2.3e+12", "log10_rate_constant_per_s": {"rev-vdW-DF2": [-8.2, -4.6, -2.1], "r²SCAN+rVV10": [-8.7, -5.0, -2.4], "optB88-vdW": [-8.2, -4.6, -2.1], "RPBE": [-10.6, -6.6, -3.7], "range": [2.4, 2.0, 1.6], "range_without_RPBE": [0.5, 0.4, 0.3]}}, "backward": {"rev-vdW-DF2_zero_point_change_to_the_top_eV": -0.03, "rev-vdW-DF2_prefactor_over_the_top_at_300_°C_per_s": "7.3e+12", "log10_rate_constant_per_s": {"rev-vdW-DF2": [1.4, 3.5, 4.9], "r²SCAN+rVV10": [-1.1, 1.3, 3.1], "optB88-vdW": [0.2, 2.4, 4.0], "RPBE": [-0.1, 2.2, 3.8], "range": [2.5, 2.2, 1.8], "range_without_RPBE": [2.5, 2.2, 1.8]}}}, "in_rev-vdW-DF2": {"apart": {"NH*": "N to 1 Hf", "H*": "H to 1 Hf", "N*": "N to 2 Hf"}, "along_the_path": {"before": {"eV_against_the_top_on_the_structures_mesh": -1.96, "parting_N1–H2_Å": 1.03, "bonded": "N to 2 Hf"}, "top": {"eV_against_the_top_on_the_structures_mesh": 0.0, "parting_N1–H2_Å": 1.7, "bonded": "N to 2 Hf; H to 1 Hf"}, "after": {"eV_against_the_top_on_the_structures_mesh": -0.91, "parting_N1–H2_Å": 2.89, "bonded": "N to 2 Hf; H to 2 Hf"}}, "at_the_top": {"bonds_to_the_slab_Å": {"N1–Hf(s)": [2.05, 2.06], "H2–Hf(s)": [1.99]}, "bader_charge_e": -1.47, "bader_charges_e": {"N1": -1.21, "H2": -0.27}, "work_function_eV": {"clean": 2.87, "with_it": 3.52}, "d_band_centre_of_the_bonded_atoms_when_clean_eV": 1.44, "largest_move_of_a_slab_atom_Å": 0.4, "wavenumbers_cm-1": "1181i 281 434 556 771 1243", "structure_Å": "N1 0.00 0.00 1.62; H2 -1.39 0.96 1.70; Hf(s) 1.35 0.52 0.16; Hf(s) -1.47 -0.38 0.24"}}, "run_times": ["a search for a fragment's poses with the learned potential PET-MAD (82 atoms): 88 s on 16 vCPUs (AMD EPYC).", "a search for a step's saddles with the learned potential PET-MAD (82 atoms): 813 s on 16 vCPUs (AMD EPYC).", "rev-vdW-DF2 search for a saddle and its ends in our DFT code, with the learned potential PET-MAD choosing the steps (82 atoms): 1,199 s on 16 vCPUs (Intel Xeon).", "rev-vdW-DF2 relaxation of a slab in our DFT code (80 atoms): 41 s on 16 vCPUs (AMD EPYC).", "rev-vdW-DF2 single point on a slab in our DFT code, with a search for lower electronic states, 3 runs (80 to 82 atoms): 29 to 633 s each on 16 vCPUs (AMD EPYC, Intel Xeon).", "r²SCAN+rVV10 single point on a slab in our DFT code, with a search for lower electronic states, 2 runs (80 to 82 atoms): 173 to 399 s each on 16 vCPUs (AMD EPYC, Intel Xeon).", "optB88-vdW single point on a slab in our DFT code, with a search for lower electronic states, 2 runs (80 to 82 atoms): 140 to 164 s each on 16 vCPUs (Intel Xeon).", "RPBE single point on a slab in our DFT code, with a search for lower electronic states, 2 runs (80 to 82 atoms): 51 to 55 s each on 16 vCPUs (AMD EPYC).", "searches for saddles and their ends with a learned potential, and not DFT (82 atoms): 15 s on one shared H100.", "rev-vdW-DF2 force constants of an adsorbate by finite differences in our DFT code (82 atoms): 475 s on 16 vCPUs (Intel Xeon)."]}